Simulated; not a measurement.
{"formula": "Al", "space_group": "Im-3m", "property": "plasma frequency and Fermi velocity", "method": {"name": "r²SCAN", "program": "The DFT code and BoltzTraP2 26.3.1", "known_error": "In our tests on 28 metals, its plasma frequencies missed the measured ones by 13% in the median and were mostly too high, most of all in the magnets Fe and FeSn, at 1.7 and 2.6 times the measured."}, "notes": ["BoltzTraP2 interpolated the bands from 413 irreducible k-points. The sums over the Fermi surface are at 300 K, without spin–orbit coupling. The plasma frequency is Drude's, unscreened. All electrons are taken to have one mean free path λ, which isn't calculated. Correlations that make electrons heavier are left out.", "The remaining notes are on the crystal's structure and ground state.", "A real form can lie above another if it is made at high pressure or temperature. DFT can also misrank two forms, as r²SCAN puts rutile above anatase, and hcp Co above bcc."], "caution": "The crystal's structure or ground state is in some doubt; see the notes after the results.", "values": {"plasma_frequency_eV": 13.53, "rms_fermi_velocity_1e5_m_per_s": 17.1, "resistivity_times_mean_free_path_1e-16_ohm_m2": 4.67}, "measured": ["Measured on Al (Fm-3m): plasma energy 15.3 eV (Drude fit to optical data).", "Measured on Al (Fm-3m): plasma energy 14.8 eV.", "Measured on Al (Fm-3m): plasma energy 15.1 eV (Drude plasma energy).", "Measured on Al (Fm-3m): product of resistivity and mean free path 7.6 10⁻¹⁶ Ω m² (single crystal, by Fuchs' model, residual resistivity against thickness)."], "structure": {"cell": {"a": 3.189}, "sites": [["Al", "2a", 0, 0, 0]], "relaxed_in": "r²SCAN", "starting_structure": "a calculated one from the Materials Project"}, "ground_state": {"method": "r²SCAN", "program": "dft", "energy_above_hull_meV_per_atom": 114, "magnetic_order": "none"}, "notes_on_the_results": {"notes": ["The remaining notes are on the crystal's structure and ground state.", "Another structure of this formula, a measured one (COD 9012002) in space group Fm-3m, lies 113 meV per atom below the crystal."]}, "run_times": {"this_property": ["r²SCAN single point with band energies, 3 runs (1 atom, 14×14×14 k-mesh): from 1 s (bands at 165 k-points) to 1 s (bands at 320 k-points) on 4 vCPUs, summing to 3 s.", "BoltzTraP2, band interpolation and Boltzmann transport, 2 runs (1 atom, 3 bands): 6 s (165 irreducible k-points) and 7 s (413 irreducible k-points) on 4 vCPUs (Intel Xeon).", "Together these used 64 vCPU-seconds."]}}